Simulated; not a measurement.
{"formula": "SrSc4Pt5", "space_group": "P4/mmm", "property": "orbital make-up of the electronic states", "method": {"name": "r²SCAN, with Löwdin's projections of the states", "program": "our DFT code", "known_error": "In our tests on 61 crystals, our DFT code and VASP agreed within 0.05 eV on a centre and 1 point on a share nine times in ten, but another choice of orbitals often changes a share by 10 to 60% of itself, and typically moves a centre by 0.1 eV, or by 0.3 for an early metal's d and 0.7 for a metal's p."}, "notes": ["Our DFT code projects the states on free atoms' orbitals, made orthogonal by Löwdin's method, and our own script averages over energy, so counts and shares are approximate.", "A shell's centre is the mean energy of the middle 80% of its filled states, over all its element's atoms, and its marks are the means around their 10% and 90% points. Its count includes its share of the bonds, so a formally empty shell has one too.", "Energies are from the Fermi level, and states are counted down to −12 eV, or −17 for Sc 3d. A shell may have gaps between its marks, so its centre is a mean and needn't be a level. Weight in a distant band can pull a mark far out, and the centre too.", "Densities of states are of both spins, and are converged to about 5%, except beside narrow peaks and in dips. Those at the Fermi level are averaged over about 0.1 eV, so beside a steep edge they take in its tail.", "The rest of the states lies in shells that aren't named, such as most elements' outer s, or in no orbital, as between the atoms. Most metals' empty p shells aren't projected on, so their neighbours' counts and shares take in part of that weight.", "The empty d shell of Sr is projected on for the shares, and not for the counts.", "The d shells of Sr and Sc are wide enough to take in part of the neighbours' states, so their weight in the filled states and at the Fermi level can be too high.", "These states are calculated without spin–orbit coupling, which would split Pt 5d."], "values": {"filled_shells": {"Sc 3d": {"electrons_per_atom": 1.8, "centre_eV": -3.05, "lower_mark_eV": -5.1, "upper_mark_eV": -0.4}, "Pt 5d": {"electrons_per_atom": 9.1, "centre_eV": -3.58, "lower_mark_eV": -4.8, "upper_mark_eV": -2.2}}, "states_at_the_fermi_level_per_eV_per_atom": 0.48, "mean_states_per_eV_per_atom_in_ranges_from_the_fermi_level": {"−1.5 to 0 eV": 0.43, "−0.3 to 0 eV": 0.49, "0 to 0.3 eV": 0.46, "0 to 1.5 eV": 0.8}, "shares_at_the_fermi_level_percent": {"Sc 3d": 40, "Pt 5d": 17, "Sr 4d": 12, "the rest": 30}, "states_at_the_fermi_level_per_eV_per_atom_of_its_element": {"Sr 4d": 0.59, "Sc 3d": 0.49, "Pt 5d": 0.17}}, "structure": {"cell": {"a": 3.335, "c": 17.026}, "sites": [["Sr", "1a", 0, 0, 0], ["Sc", "2g", 0, 0, 0.2151], ["Sc", "2g", 0, 0, 0.4058], ["Pt", "1d", 0.5, 0.5, 0.5], ["Pt", "2h", 0.5, 0.5, 0.1337], ["Pt", "2h", 0.5, 0.5, 0.3161]], "relaxed_in": "r²SCAN", "starting_structure": "a calculated one from the Alexandria database"}, "ground_state": {"method": "r²SCAN", "program": "our DFT code", "energy_above_hull_meV_per_atom": 13, "magnetic_order": "none"}, "notes_on_the_results": {"notes": ["Within 1.5 eV of the Fermi level the density of states, per eV and atom and averaged over about 0.1 eV, is highest (1.38) at +1.35 eV. Within 1.5 eV of the Fermi level it is lowest (0.31) at −0.90 eV."]}, "run_times": {"this_property": ["Our DFT code, r²SCAN single point with density of states, 2 runs (10 atoms, 363 k-points, 1,600-point k-mesh for the density of states): 21 to 22 s each on 16 vCPUs (AMD EPYC).", "Of these, the runs added for the analysis of the shells (methods run: r²SCAN) used 5.6 vCPU-minutes.", "Of these, the runs added for the analysis of the Fermi level (methods run: r²SCAN) used 5.9 vCPU-minutes.", "A calculation may also rest on runs that weren't added for it."]}}